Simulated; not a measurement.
{"material": "amorphous SiO₂/largely crystalline HfO₂ with an oxide layer of 50% La and 50% Sm", "family": "dipole layers between amorphous silica and largely crystalline hafnia", "design": {"dopant": "La", "codopant": "Sm", "share": 50}, "added_cations_1e14_per_cm2": {"La": 3.63, "Sm": 3.63}, "method": "Learned potentials made this structure. NEP89 quenched the two films, and PET-MAD relaxed them, and then, with every mass set to 25 u, melted the middle of the stack at 5000 K, held it at 3200 K for 4.5 ps, cooled it to 1400 K in 9 ps and then to 100 K, and relaxed it. r²SCAN in our DFT code at 500 eV (PAW, Γ point, dipole correction) then relaxed it for up to 12 steps, towards 0.12 eV/Å. Atoms tagged 0 stayed where the potentials put them, and those tagged 2 moved as one body. The undoped stacks' and crystalline oxides' values were calculated beforehand in our DFT code, with the same PAW files. A threshold shift is the vacuum step of a blank, which is the same stack with a layer of HfO₂, less this stack's. The learned potential is poor for open 4f shells, so it melted Y in place of Sm, and only the DFT relaxation tells the two apart. There Sm is trivalent, with its 4f electrons held in the core, so their levels are left out of the gap.", "check_against_measurements": "This method missed its check: for six elements, differences between mean shifts were 0.32 V off, where 0.25 was allowed and predicting no change gives 0.44. That supports a large change's direction, and not its size. The other quantities are unchecked. No measured shift was compared for Sm.", "limits": "There is no silicon channel, gate metal or fixed charge, and the layer was put at the interface by hand. The potentials have no explicit long-range electrostatics. PET-MAD's energies favour large dipoles more than r²SCAN's do, so it probably exaggerates differences between layers. The slab's free faces can set its gap. The melt's height is fixed by an assumed volume for each oxide, which the added thickness mostly repeats.", "note": "This is one small glass. Its step scatters from glass to glass by 0.6 to 1.2 V, depending on the layer, so only the mean of many is a prediction. A state's shares are as our DFT code divides it among the atoms, and another division would give other shares.", "caution": "Some of these results are doubtful; see the notes after them.", "zero_of_the_shifts": "The blank only adds HfO₂ to HfO₂, which should shift nothing, yet its vacuum step lies 0.26 ± 0.05 V from that of the stack with no layer, for an unknown cause. So the zero of these shifts is unsure by about that much, and those from the blank were mostly more negative than the measured ones.", "threshold_shift_of_all_cells_V": {"mean": -0.546, "standard_error": 0.072, "cells": 128, "mean_from_the_stack_with_no_layer": -0.282}, "r2SCAN": {"vacuum_step_hafnia_less_silica_eV": 0.384, "slab_gap_eV": 3.686, "highest_filled_state_shares": {"O": 0.95, "Si": 0.0, "Hf": 0.04, "La": 0.0, "Sm": 0.0}, "lowest_empty_state_shares": {"O": 0.59, "Si": 0.17, "Hf": 0.01, "La": 0.22, "Sm": 0.02}, "threshold_shift_V": -1.158, "largest_force_left_eV_per_angstrom": 0.387, "dopants": {"La": {"effective_coordination_number": 5.14, "oxygen_bond_angstrom": 2.396, "share_of_its_oxygens_on_Si": 0.35, "share_of_its_oxygens_on_Hf": 0.55}, "Sm": {"effective_coordination_number": 5.38, "oxygen_bond_angstrom": 2.333, "share_of_its_oxygens_on_Si": 0.38, "share_of_its_oxygens_on_Hf": 0.57}}, "Si_O_Si_bridges": 43, "oxygens_on_one_Si": 10, "O_O_bonds": 0}, "structure_from_the_learned_potentials": {"cell_angstrom": [10.5, 10.5, 29.0], "elements": "O O O O O O Si O O O O Si O Si O O O O O O Si Si O O O Si O O Si Si O O Si O O O Si Si O O O Si O Si O Si O O O O O Si Si Si O O Si Si O Si O Si O Si O O O Si O O O Si O O O Hf O O O Hf Hf Hf O O O Hf Hf O O O O O O O O O O O Hf O O Hf O Hf O Hf O O Hf Hf O O Hf O O Hf Hf Hf O O O O O Hf Hf Hf O O O O O O Hf O O O Hf Hf O O Hf Hf O O O O La La O Sm O O Sm O La O O La O Sm O O O Sm", "tags": "10001101011011010100010001101011110100110100101110011000110110110010001012112222121121221212222111111221211221212112211222212111121221121112221211111111111111111111", "positions_angstrom": [[0.466, 5.548, 12.859], [0.661, 9.747, 8.048], [6.392, 0.08, 5.784], [7.056, 6.276, 7.673], [9.593, 0.039, 14.836], [6.878, 4.442, 9.835], [3.548, 4.322, 8.295], [2.353, 1.686, 13.626], [1.014, 5.761, 5.425], [1.81, 9.678, 10.595], [5.622, 8.062, 12.991], [2.032, 4.522, 5.724], [5.068, 6.587, 10.85], [6.41, 9.53, 9.832], [0.21, 8.219, 5.93], [8.718, 2.105, 9.333], [8.786, 9.761, 6.773], [3.401, 5.247, 9.581], [6.623, 9.384, 8.198], [3.448, 2.837, 8.942], [7.683, 5.137, 8.604], [6.65, 2.458, 13.502], [4.848, 4.446, 7.326], [6.923, 8.059, 5.848], [3.56, 4.6, 5.072], [10.24, 6.414, 9.391], [6.745, 3.294, 12.1], [0.083, 6.417, 7.837], [0.449, 9.415, 9.656], [8.781, 2.547, 7.798], [6.976, 8.26, 10.654], [3.212, 7.877, 9.472], [3.273, 9.459, 9.85], [8.98, 9.137, 17.966], [0.452, 0.403, 5.67], [2.638, 6.549, 11.777], [10.4, 6.648, 6.227], [6.131, 1.59, 6.351], [0.555, 5.286, 10.216], [2.01, 7.149, 14.328], [1.228, 3.154, 5.275], [0.134, 4.52, 11.601], [7.602, 1.926, 6.91], [0.953, 1.858, 6.236], [0.086, 7.877, 9.95], [5.069, 4.354, 5.719], [8.689, 6.054, 9.528], [4.813, 9.708, 10.361], [7.157, 9.193, 15.017], [2.431, 1.623, 6.846], [10.278, 2.245, 7.29], [8.004, 0.08, 15.062], [8.664, 0.978, 10.511], [3.51, 1.493, 8.038], [5.62, 2.829, 5.399], [5.017, 1.381, 7.504], [6.224, 7.283, 11.753], [7.476, 4.559, 11.388], [8.871, 6.285, 5.74], [3.54, 6.602, 10.444], [9.045, 1.522, 11.93], [7.275, 6.494, 6.082], [7.156, 5.982, 12.112], [2.01, 6.01, 13.196], [2.263, 4.556, 7.336], [8.531, 4.134, 7.666], [9.744, 10.312, 10.162], [10.399, 9.663, 6.603], [6.222, 5.468, 5.327], [3.064, 0.186, 8.847], [2.794, 4.639, 13.641], [7.186, 9.444, 6.662], [7.486, 9.14, 19.989], [4.092, 10.223, 23.915], [2.763, 4.235, 18.955], [9.295, 8.023, 19.696], [9.328, 2.576, 21.914], [7.588, 7.783, 23.87], [7.594, 10.225, 23.918], [5.839, 3.824, 23.498], [5.954, 2.574, 19.854], [7.591, 1.165, 22.393], [0.778, 6.541, 20.26], [7.512, 1.306, 20.236], [4.089, 2.53, 23.865], [2.809, 7.54, 16.118], [4.094, 6.41, 22.392], [9.341, 0.046, 22.104], [4.322, 6.304, 16.216], [4.088, 4.973, 23.923], [9.152, 1.292, 18.331], [2.334, 2.57, 21.913], [0.594, 4.97, 23.928], [9.336, 7.824, 21.912], [5.843, 0.047, 22.101], [7.636, 3.858, 20.06], [9.092, 3.96, 17.933], [7.606, 6.638, 20.219], [2.241, 2.429, 19.754], [3.97, 9.179, 19.478], [0.502, 3.75, 19.735], [5.844, 9.075, 23.49], [5.837, 2.573, 21.91], [4.195, 5.192, 17.929], [7.589, 4.974, 23.927], [9.298, 2.678, 19.727], [3.993, 3.752, 16.529], [0.584, 2.528, 23.868], [9.338, 3.824, 23.502], [5.732, 8.018, 19.752], [5.843, 5.294, 22.108], [4.101, 1.812, 20.332], [7.591, 6.413, 22.398], [4.082, 6.68, 20.274], [5.835, 6.574, 18.334], [2.345, 9.072, 23.49], [0.595, 6.407, 22.395], [7.524, 0.028, 18.444], [2.544, 1.232, 18.12], [2.35, 7.819, 21.906], [7.584, 2.531, 23.87], [4.098, 7.78, 23.863], [9.342, 5.298, 22.115], [4.075, 10.3, 17.555], [4.091, 1.161, 22.39], [0.736, 5.296, 18.526], [2.401, 6.698, 18.057], [7.489, 0.853, 16.397], [0.568, 1.327, 20.248], [0.599, 7.778, 23.862], [5.841, 3.978, 18.328], [2.342, 5.292, 22.105], [9.342, 9.076, 23.495], [2.318, 9.204, 17.174], [5.952, 9.168, 17.853], [0.592, 10.219, 23.921], [7.645, 5.343, 18.583], [2.367, 7.918, 19.793], [0.093, 2.807, 14.934], [2.339, 0.044, 22.102], [0.59, 1.16, 22.395], [2.34, 3.823, 23.498], [0.642, 9.003, 19.56], [5.844, 7.822, 21.906], [9.044, 4.302, 11.625], [4.319, 8.81, 15.753], [0.415, 10.482, 17.74], [5.048, 10.125, 13.984], [7.232, 0.913, 13.771], [6.246, 7.568, 16.243], [7.54, 5.804, 16.534], [5.059, 2.11, 13.509], [5.803, 2.517, 16.443], [7.152, 0.354, 10.37], [9.235, 4.508, 15.632], [4.477, 0.886, 15.941], [7.163, 3.322, 14.761], [3.306, 2.901, 12.122], [5.72, 1.235, 18.326], [0.129, 1.404, 13.374], [9.494, 6.443, 18.427], [0.973, 3.167, 11.781], [1.0, 4.885, 16.544], [2.195, 3.329, 15.412]]}, "structure_after_r2SCAN": {"cell_angstrom": [10.5, 10.5, 29.0], "elements": "O O O O O O Si O O O O Si O Si O O O O O O Si Si O O O Si O O Si Si O O Si O O O Si Si O O O Si O Si O Si O O O O O Si Si Si O O Si Si O Si O Si O Si O O O Si O O O Si O O O Hf O O O Hf Hf Hf O O O Hf Hf O O O O O O O O O O O Hf O O Hf O Hf O Hf O O Hf Hf O O Hf O O Hf Hf Hf O O O O O Hf Hf Hf O O O O O O Hf O O O Hf Hf O O Hf Hf O O O O La La O Sm O O Sm O La O O La O Sm O O O Sm", "tags": "10001101011011010100010001101011110100110100101110011000110110110010001012112222121121221212222111111221211221212112211222212111121221121112221211111111111111111111", "positions_angstrom": [[0.484, 5.395, 12.862], [0.661, 9.747, 8.048], [6.392, 0.08, 5.784], [7.056, 6.276, 7.673], [9.64, -0.042, 14.459], [6.837, 4.451, 9.775], [3.548, 4.322, 8.295], [2.824, 1.189, 13.045], [1.014, 5.761, 5.425], [1.783, 9.689, 10.593], [5.51, 7.94, 13.02], [2.032, 4.522, 5.724], [5.051, 6.587, 10.792], [6.403, 9.515, 9.843], [0.21, 8.219, 5.93], [8.704, 2.102, 9.317], [8.786, 9.761, 6.773], [3.394, 5.251, 9.564], [6.623, 9.384, 8.198], [3.448, 2.837, 8.942], [7.683, 5.137, 8.604], [6.87, 2.391, 13.262], [4.848, 4.446, 7.326], [6.923, 8.059, 5.848], [3.56, 4.6, 5.072], [10.235, 6.412, 9.395], [6.749, 3.198, 11.847], [0.083, 6.417, 7.837], [0.43, 9.416, 9.654], [8.781, 2.547, 7.798], [6.945, 8.257, 10.693], [3.179, 7.891, 9.476], [3.255, 9.469, 9.864], [9.117, 9.186, 17.66], [0.452, 0.403, 5.67], [2.6, 6.512, 11.752], [10.4, 6.648, 6.227], [6.131, 1.59, 6.351], [0.566, 5.288, 10.19], [1.952, 7.092, 14.254], [1.228, 3.154, 5.275], [0.178, 4.44, 11.541], [7.602, 1.926, 6.91], [0.953, 1.858, 6.236], [0.049, 7.885, 9.946], [5.069, 4.354, 5.719], [8.681, 6.055, 9.526], [4.801, 9.713, 10.368], [7.311, 9.054, 14.608], [2.431, 1.623, 6.846], [10.278, 2.245, 7.29], [8.057, -0.036, 14.675], [8.646, 0.991, 10.501], [3.51, 1.493, 8.038], [5.62, 2.829, 5.399], [5.017, 1.381, 7.504], [6.174, 7.247, 11.765], [7.495, 4.533, 11.308], [8.871, 6.285, 5.74], [3.512, 6.604, 10.439], [9.04, 1.598, 11.887], [7.275, 6.494, 6.082], [7.118, 5.925, 12.062], [2.034, 5.895, 13.184], [2.263, 4.556, 7.336], [8.531, 4.134, 7.666], [9.735, 10.324, 10.161], [10.399, 9.663, 6.603], [6.222, 5.468, 5.327], [3.064, 0.186, 8.847], [2.882, 4.565, 13.553], [7.186, 9.444, 6.662], [7.591, 9.146, 19.647], [4.208, 10.192, 23.567], [2.878, 4.249, 18.649], [9.399, 8.019, 19.382], [9.444, 2.546, 21.565], [7.704, 7.752, 23.521], [7.71, 10.195, 23.569], [5.956, 3.793, 23.149], [6.073, 2.56, 19.534], [7.707, 1.135, 22.044], [0.864, 6.565, 19.925], [7.648, 1.291, 19.892], [4.206, 2.5, 23.516], [2.844, 7.637, 15.95], [4.21, 6.38, 22.043], [9.457, 0.016, 21.755], [4.355, 6.469, 16.028], [4.205, 4.943, 23.575], [9.187, 1.402, 17.899], [2.45, 2.539, 21.564], [0.711, 4.939, 23.579], [9.452, 7.793, 21.564], [5.959, 0.017, 21.752], [7.789, 3.833, 19.714], [9.443, 4.051, 17.758], [7.745, 6.623, 19.901], [2.361, 2.492, 19.449], [4.128, 9.217, 19.258], [0.651, 3.777, 19.623], [5.96, 9.045, 23.141], [5.953, 2.543, 21.561], [4.316, 5.348, 17.765], [7.706, 4.944, 23.579], [9.446, 2.675, 19.418], [4.272, 3.995, 16.236], [0.701, 2.497, 23.52], [9.454, 3.794, 23.154], [5.863, 8.042, 19.424], [5.959, 5.264, 21.759], [4.204, 1.75, 19.956], [7.707, 6.383, 22.049], [4.201, 6.634, 19.839], [6.07, 6.624, 17.989], [2.461, 9.042, 23.142], [0.711, 6.377, 22.047], [7.638, 0.033, 18.08], [2.54, 1.481, 17.642], [2.466, 7.789, 21.557], [7.7, 2.501, 23.522], [4.214, 7.75, 23.515], [9.459, 5.267, 21.767], [4.254, 10.341, 17.3], [4.207, 1.131, 22.042], [0.779, 5.235, 18.276], [2.404, 6.7, 17.758], [7.506, 0.719, 16.006], [0.683, 1.306, 19.832], [0.716, 7.748, 23.514], [5.908, 4.055, 18.165], [2.459, 5.261, 21.757], [9.458, 9.046, 23.147], [2.457, 9.216, 17.22], [6.035, 9.2, 17.507], [0.709, 10.188, 23.572], [7.803, 5.324, 18.275], [2.445, 7.982, 19.432], [0.465, 2.521, 14.695], [2.455, 0.013, 21.753], [0.706, 1.129, 22.046], [2.457, 3.793, 23.149], [0.71, 9.035, 19.362], [5.96, 7.792, 21.557], [9.069, 4.284, 11.535], [4.284, 9.007, 15.537], [0.516, 10.555, 17.579], [4.894, 10.289, 13.762], [7.172, 0.771, 13.423], [6.389, 7.451, 15.8], [7.616, 5.458, 16.193], [5.27, 2.37, 13.612], [6.061, 2.718, 16.106], [7.144, 0.35, 10.347], [9.618, 4.332, 15.336], [4.377, 1.107, 15.732], [7.68, 3.181, 14.382], [3.524, 2.996, 12.014], [5.851, 1.276, 17.97], [0.428, 1.15, 13.039], [9.59, 6.517, 18.041], [1.081, 3.12, 11.622], [1.196, 4.658, 16.371], [2.538, 2.864, 15.6]]}, "notes_on_the_results": {"known_limit": "Where our DFT code holds a lanthanide's 4f shell in the core, it uses pslibrary's PAW files with an added f projector. That projector was set by agreement with VASP, so a repeat in VASP isn't wholly independent. "}, "run_times": ["melt and quench of 2 cells with the learned potential PET-MAD, 64 runs (164 atoms): 2,513 to 6,662 s each on 4 vCPUs (AMD EPYC, Intel Xeon).", "r²SCAN relaxation in our DFT code, 128 runs (164 atoms): 166 to 1,082 s each on 16 vCPUs (AMD EPYC, Intel Xeon).", "HSE06 single point in our DFT code, 4 runs (164 atoms): 564 to 1,004 s each on 16 vCPUs (AMD EPYC, Intel Xeon)."]}